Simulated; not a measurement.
{"formula": "MoO3", "space_group": "Pc", "property": "Raman spectrum", "method": {"name": "harmonic modes at Γ, from force constants by displacements in r²SCAN+rVV10, and Born charges and Raman tensors by perturbation theory in r²SCAN, with Placzek's formula for a powder's areas at 532 nm and 300 K, off resonance", "program": "The DFT code, with our own scripts for the modes, their symmetries and their areas", "known_error": "In our tests on 40 insulators, half of 110 measured Raman lines were met within 1.4%, and nine in ten within 7%; the line of largest area was the one that is measured strongest in 8 of 10 crystals (whose spectra we took from memory), and no efficiency was set against a measured one."}, "notes": ["Strongest means of largest area. Widths aren't calculated, and a narrow line may stand taller.", "Only a few kinds of bond are examined in naming a mode's motion, so it may also stretch others.", "Polar modes are given at their transverse frequencies, with only the Raman area that is scattered within about 15 cm⁻¹ of those. Their longitudinal and oblique waves scatter at other frequencies, and are left out of the lines, the total and the shares.", "Stability away from Γ wasn't calculated.", "The remaining notes are on the crystal's structure and ground state.", "The gap in r²SCAN+rVV10 is typically 20 to 30% too narrow, by our tests."], "caution": "Some of these results are doubtful; see the notes after them.", "values": {"lines_allowed_by_symmetry": 45, "strongest_line_cm-1": 645, "strongest_line_percent_of_area": 12, "strongest_line_efficiency_1e-9_per_cm_per_sr": 2000, "total_efficiency_1e-9_per_cm_per_sr": 16000, "lines": [{"frequency_cm-1": 46, "symmetry": "A″", "area_percent_of_strongest": null, "kinetic_energy_and_motion": "Mo 70%, O 30%"}, {"frequency_cm-1": 64, "symmetry": "A′", "area_percent_of_strongest": 6, "kinetic_energy_and_motion": "Mo 57%, O 43%"}, {"frequency_cm-1": 81, "symmetry": "A′", "area_percent_of_strongest": "<1", "kinetic_energy_and_motion": "O 84%, Mo 16%"}, {"frequency_cm-1": 103, "symmetry": "A′", "area_percent_of_strongest": 7, "kinetic_energy_and_motion": "O 80%, Mo 20%"}, {"frequency_cm-1": 104, "symmetry": "A″", "area_percent_of_strongest": "<1", "kinetic_energy_and_motion": "Mo 76%, O 24%"}, {"frequency_cm-1": 115, "symmetry": "A″", "area_percent_of_strongest": 100, "kinetic_energy_and_motion": "Mo 59%, O 41%"}, {"frequency_cm-1": 136, "symmetry": "A′", "area_percent_of_strongest": 13, "kinetic_energy_and_motion": "Mo 70%, O 30%"}, {"frequency_cm-1": 188, "symmetry": "A″", "area_percent_of_strongest": 9, "kinetic_energy_and_motion": "O 68%, Mo 32%"}, {"frequency_cm-1": 197, "symmetry": "A″", "area_percent_of_strongest": 32, "kinetic_energy_and_motion": "O 67%, Mo 33%"}, {"frequency_cm-1": 209, "symmetry": "A′", "area_percent_of_strongest": 6, "kinetic_energy_and_motion": "O 92%"}, {"frequency_cm-1": 211, "symmetry": "A″", "area_percent_of_strongest": 2, "kinetic_energy_and_motion": "O 95%"}, {"frequency_cm-1": 224, "symmetry": "A′", "area_percent_of_strongest": 5, "kinetic_energy_and_motion": "O 84%, Mo 16%"}, {"frequency_cm-1": 236, "symmetry": "A′", "area_percent_of_strongest": 26, "kinetic_energy_and_motion": "O 67%, Mo 33%"}, {"frequency_cm-1": 241, "symmetry": "A″", "area_percent_of_strongest": 57, "kinetic_energy_and_motion": "O 86%"}, {"frequency_cm-1": 247, "symmetry": "A′", "area_percent_of_strongest": 65, "kinetic_energy_and_motion": "O 78%, Mo 22%"}, {"frequency_cm-1": 262, "symmetry": "A′", "area_percent_of_strongest": 5, "kinetic_energy_and_motion": "O 82%, Mo 18%"}, {"frequency_cm-1": 278, "symmetry": "A′", "area_percent_of_strongest": 16, "kinetic_energy_and_motion": "O 85%"}, {"frequency_cm-1": 284, "symmetry": "A″", "area_percent_of_strongest": 14, "kinetic_energy_and_motion": "O 79%, Mo 21%"}, {"frequency_cm-1": 293, "symmetry": "A″", "area_percent_of_strongest": 31, "kinetic_energy_and_motion": "O 78%, Mo 22%"}, {"frequency_cm-1": 296, "symmetry": "A′", "area_percent_of_strongest": 51, "kinetic_energy_and_motion": "O 64%, Mo 36%"}, {"frequency_cm-1": 306, "symmetry": "A′", "area_percent_of_strongest": 40, "kinetic_energy_and_motion": "O 72%, Mo 28%"}, {"frequency_cm-1": 312, "symmetry": "A″", "area_percent_of_strongest": 13, "kinetic_energy_and_motion": "O 79%, Mo 21%"}, {"frequency_cm-1": 315, "symmetry": "A″", "area_percent_of_strongest": 8, "kinetic_energy_and_motion": "O 89%"}, {"frequency_cm-1": 346, "symmetry": "A′", "area_percent_of_strongest": 7, "kinetic_energy_and_motion": "O 85%, Mo 15%"}, {"frequency_cm-1": 361, "symmetry": "A′", "area_percent_of_strongest": 5, "kinetic_energy_and_motion": "O 84%, Mo 16%"}, {"frequency_cm-1": 387, "symmetry": "A″", "area_percent_of_strongest": 2, "kinetic_energy_and_motion": "O 74%, Mo 26%"}, {"frequency_cm-1": 390, "symmetry": "A″", "area_percent_of_strongest": 1, "kinetic_energy_and_motion": "O 77%, Mo 23%"}, {"frequency_cm-1": 429, "symmetry": "A′", "area_percent_of_strongest": 4, "kinetic_energy_and_motion": "O 93%"}, {"frequency_cm-1": 431, "symmetry": "A′", "area_percent_of_strongest": 11, "kinetic_energy_and_motion": "O 94%"}, {"frequency_cm-1": 435, "symmetry": "A″", "area_percent_of_strongest": 12, "kinetic_energy_and_motion": "O 88%"}, {"frequency_cm-1": 444, "symmetry": "A″", "area_percent_of_strongest": 2, "kinetic_energy_and_motion": "O 86%"}, {"frequency_cm-1": 449, "symmetry": "A″", "area_percent_of_strongest": "<1", "kinetic_energy_and_motion": "O 72%, Mo 28%"}, {"frequency_cm-1": 463, "symmetry": "A″", "area_percent_of_strongest": 2, "kinetic_energy_and_motion": "O 83%, Mo 17%"}, {"frequency_cm-1": 599, "symmetry": "A″", "area_percent_of_strongest": 18, "kinetic_energy_and_motion": "O 94%; stretches Mo–O"}, {"frequency_cm-1": 601, "symmetry": "A″", "area_percent_of_strongest": 42, "kinetic_energy_and_motion": "O 95%; stretches Mo–O"}, {"frequency_cm-1": 645, "symmetry": "A′", "area_percent_of_strongest": 100, "kinetic_energy_and_motion": "O 94%; stretches Mo–O"}, {"frequency_cm-1": 662, "symmetry": "A′", "area_percent_of_strongest": 29, "kinetic_energy_and_motion": "O 92%; stretches Mo–O"}, {"frequency_cm-1": 711, "symmetry": "A′", "area_percent_of_strongest": 10, "kinetic_energy_and_motion": "O 80%, Mo 20%; stretches Mo–O"}, {"frequency_cm-1": 731, "symmetry": "A′", "area_percent_of_strongest": 10, "kinetic_energy_and_motion": "O 78%, Mo 22%; stretches Mo–O"}, {"frequency_cm-1": 884, "symmetry": "A″", "area_percent_of_strongest": 7, "kinetic_energy_and_motion": "O 86%; stretches Mo–O"}, {"frequency_cm-1": 894, "symmetry": "A″", "area_percent_of_strongest": 5, "kinetic_energy_and_motion": "O 85%, Mo 15%; stretches Mo–O"}, {"frequency_cm-1": 946, "symmetry": "A′", "area_percent_of_strongest": 17, "kinetic_energy_and_motion": "O 88%; stretches Mo–O"}, {"frequency_cm-1": 987, "symmetry": "A″", "area_percent_of_strongest": 10, "kinetic_energy_and_motion": "O 95%; stretches Mo–O"}, {"frequency_cm-1": 1006, "symmetry": "A″", "area_percent_of_strongest": 6, "kinetic_energy_and_motion": "O 96%; stretches Mo–O"}, {"frequency_cm-1": 1021, "symmetry": "A′", "area_percent_of_strongest": 2, "kinetic_energy_and_motion": "O 86%; stretches Mo–O"}], "optical_modes_by_where_symmetry_allows_them": {"Raman and infrared": "22A′ + 23A″"}, "mean_electronic_permittivity": 5.52}, "measured": ["Measured on MoO3 (Pnma): electronic permittivity 5.31."], "structure": {"cell": {"a": 8.363, "b": 4.878, "c": 5.328, "beta": 112.34}, "sites": [["Mo", "2a", 0, 0.23, 0], ["Mo", "2a", 0.4989, 0.2696, 0.2446], ["O", "2a", -0.024, 0.5398, 0.1695], ["O", "2a", 0.107, -0.0299, 0.8019], ["O", "2a", 0.2937, 0.39, 0.1203], ["O", "2a", 0.482, 0.0244, 0.9339], ["O", "2a", 0.6026, 0.5064, 1.0299], ["O", "2a", 0.8024, 0.0815, 0.8817]], "relaxed_in": "r²SCAN+rVV10", "starting_structure": "a calculated one from the Materials Project"}, "ground_state": {"method": "r²SCAN+rVV10", "program": "dft", "energy_above_hull_meV_per_atom": 79, "magnetic_order": "none"}, "notes_on_the_results": {"notes": ["Its lines under 50 cm⁻¹ aren't counted among the strongest, in the shares or in the efficiencies. They lie close to the laser's own line, and their areas go nearly as the inverse square of an unsure frequency. As calculated, and in percent of the strongest line above 50 cm⁻¹, the area is 7 at 46 cm⁻¹.", "The line at 115 cm⁻¹ is 100% as strong as the strongest, so a small error could make them change places.", "In the vibration at 645 cm⁻¹, with the largest move of an atom taken as 0.1 Å, the first-order changes of length include −0.02 to +0.11 Å for Mo–O (1.69 to 2.00 Å long, and changing most at 1.81).", "For the three strongest lines above 50 cm⁻¹, the sites with at least 15% of the kinetic energy are: O1 (56%) and O2 (29%) in the A′ line at 645 cm⁻¹; Mo1 (40%) and Mo2 (19%) in the A″ line at 115 cm⁻¹; O5 (42%) and Mo2 (16%) in the A′ line at 247 cm⁻¹. An element's sites are numbered in the structure's order.", "With a least direct gap of only 1.56 eV in r²SCAN+rVV10, the Raman strengths are rough, and in our test a gap of 1.2 eV gave ZnO the wrong strongest line. They grow fast as a gap narrows, so any error in the gap shows in them, and a laser of 2.33 eV that is near the real gap, or above it, gives other strengths, by resonance.", "The remaining notes are on the crystal's structure and ground state.", "In a separate calculation of its elastic constants at 0 K, a strain lowered the structure's energy, so it came out mechanically unstable. These values are for it undistorted.", "The crystal's relaxation moved far from the starting structure.", "The crystal lies 79 meV per atom above another structure of this formula, in space group P2_1/c.", "Another structure of this formula, a measured one (COD 9014987) in space group Pnma, lies 55 meV per atom below the crystal."]}, "run_times": {"this_property": ["r²SCAN+rVV10 finite-difference Γ-point phonons with their ground state (16 atoms, 72 k-points): 2.4 min on 16 vCPUs (AMD EPYC).", "r²SCAN DFPT permittivity and Born charges with their ground state (16 atoms, 72 k-points, further k-points of its own for the field's response): 60 s on 16 vCPUs (AMD EPYC).", "r²SCAN DFPT Raman tensors and χ⁽²⁾ with their ground state (16 atoms, 75 k-points, 144-point k-mesh for the density and further k-points of its own for the field's response): 3.9 min on 16 vCPUs (AMD EPYC).", "Together these used 1.9 vCPU-hours."]}}